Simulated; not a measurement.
{"conductor": "Mo (bcc)", "grain_boundary": "asymmetric 52.2° boundary (5 -11 3)/(-5 -9 7) (Σ31)", "series": ["Asymmetric high-angle grain boundaries in Mo (bcc)", "The asymmetric 52.2° boundary (5 -11 3)/(-5 -9 7) (Σ31) in cubic conductors"], "method_of_the_energies": "Plane-wave PAW DFT in our DFT code, at 0 K, without vibrations or spin–orbit coupling. The periodic cell has 241 atoms, and two boundaries about 15 Å apart, which an inversion makes alike. r²SCAN relaxed its atoms (to 0.015 eV/Å, on a coarser mesh, and without the program's test for saddles) and its third vector. The energies are single points on a mesh of 16 k-points in the whole zone, in a single layer along the normal, with a Gaussian smearing of 0.15 eV extrapolated to none, and with the search for lower electronic states on. Those in PBEsol and RPBE are on r²SCAN's structures, scaled evenly to each method's own bulk volume. The plane waves fade out smoothly around 450 eV in r²SCAN, 450 eV in PBEsol and 450 eV in RPBE. The boundary's energy is the excess over the perfect crystal, on the same k-points in the plane, so that much of their error cancels.", "method_of_the_resistance": "Landauer transmission at zero bias between two semi-infinite perfect crystals, from plane-wave PAW DFT in our DFT code, in r²SCAN, PBEsol and LAK (the meta-GGA of Lebeda, Aschebrock and Kümmel), all on one structure. The junction's potential comes from a slab of 359 atoms, with about 15 Å or more of each crystal, k-points that span 38 Å or more, a Gaussian smearing of 0.1 eV and no search for lower electronic states. Each crystal's potential comes from a bulk run of its own. The plane waves fade out smoothly around 450 eV in r²SCAN, 300 eV in PBEsol and 570 eV in LAK. The conductance per area, G, is averaged over the electrons' energies at 300 K, with the atoms at rest, and is summed over 38 inequivalent k-points in r²SCAN, on a fixed mesh of 12×6. With G₁ and G₂ the perfect crystals' ballistic conductances, the specific resistance is 1/G − (1/G₁ + 1/G₂)/2, a formula that takes the arriving electrons' directions to be randomised. 1 fΩ m² is 10⁻¹⁵ Ω m². The junction is one boundary of the periodic cell, cut midway to the next on each side, and not relaxed again. The program's second, refined self-consistent run was left out.", "structure_found_by": "Learned potentials only proposed the structures. 2 independent searches, and one more from their best, made 2,653 trials on the learned NEP89 and PET-MAD-XS, many with annealing, that varied the grains' slide and the boundary's number of atoms. The learned PET-MAD ranked the best. r²SCAN relaxed 5 candidates, and this is the lowest that ended soundly, as the relaxation's mesh ranked them. No larger repeat was tried, and the search kept the boundary to a layer about 10 Å thick.", "tests": "These tests began from our usual meshes, which have a single layer of k-points along the normal. We tested one randomly drawn high-angle boundary in each of nine conductors, in r²SCAN. Grains about 1.7 times as thick changed the energy by at most 3%. Outside MoSi2, they changed the resistance by 4% in Cu and by under 2% in the rest. In six, 18 Å of each crystal in place of 11, and a finer sum over k-points, each changed the resistance by under 1%. MoSi2's changed by 7% with a longer slab and by 2% with a finer sum. Searches twice as long, from other seeds, changed the energy by at most 1.9% for eight boundaries in elemental metals and eight in compounds, but two of their resistances by 5 and 9%. For one boundary each in CoAl, RhAl, IrAl, NiSi and NiSi2, 22 Å of each crystal in place of 15 changed the resistance by at most 0.4%, though a crystal's potential had strayed by up to 0.5 eV. On 15 ordered grain boundaries in 11 conductors, 25 Å of each crystal in the slab changed the resistance by at most 0.5%. As a second code, SIESTA with TBtrans repeated 21 of our smaller general boundaries and faults in PBEsol, on the same structures and by the same formula. Of those, 9 had guests, and all were drawn at random. Our DFT code's whole resistance differed from SIESTA's by a median 0.9%, and by at most 19%.", "lab_check": "This method missed its lab check. As a share of what measured polycrystals show for each boundary crossed, which is itself uncertain by up to twofold, the median resistance of three to five clean general boundaries was about 110% in Al, 30% in Cu and 30% in Ni. Against less certain measurements it was about 110% in Ag, 50% in Au and 90% in Mo. In Zn the search gave too few boundaries to compare. Earlier studies by this method missed too, as real boundaries in bulk metals resisted more than the calculated ones. These energies haven't been compared with measurements.", "geometry": {"chosen": "At random, from the boundaries with unlike planes on the two sides that fit a small periodic cell, are turned by over 15° and lie over 10° from a symmetric one, leaving out those near Σ3 to Σ11. It stands for a general boundary, but isn't a draw from a real film's.", "lower grain": {"plane": "(5 -11 3)", "along_x": "[-1 -1 -2]"}, "upper grain": {"plane": "(-5 -9 7)", "along_x": "[-1 -1 -2]"}, "disorientation_deg": 52.2, "that_smallest_equivalent_rotation's_axis_from_the_boundary's_normal_deg": 90, "sigma": 31, "largest_strain_of_either_grain_in_the_plane_percent": 0.0, "r²SCAN_lattice_constants_A": [3.151, 3.151, 3.151]}, "doubts": ["Some of these results are doubtful; see the notes after them."], "energy_J_m2": {"r²SCAN": 2.04, "PBEsol": 1.98, "RPBE": 1.82}, "resistance": {"r²SCAN": {"specific_resistance_fOhm_m2": 0.913, "conductance_per_fOhm_m2": 0.5726, "perfect_crystal's_ballistic_conductance_per_fOhm_m2": {"lower grain": 1.21, "upper grain": 1.2}, "percent_of_channels_reflected": {"lower grain": 52.5, "upper grain": 52.1}, "percent_that_must_reflect_for_want_of_a_channel_at_the_same_wavevector_of_this_cell": {"lower grain": 3.0, "upper grain": 2.0}, "change_in_the_resistance_on_every_other_k_point_percent": -0.9}, "PBEsol": {"specific_resistance_fOhm_m2": 0.87, "conductance_per_fOhm_m2": 0.5974, "perfect_crystal's_ballistic_conductance_per_fOhm_m2": {"lower grain": 1.25, "upper grain": 1.24}, "percent_of_channels_reflected": {"lower grain": 52.2, "upper grain": 51.8}, "percent_that_must_reflect_for_want_of_a_channel_at_the_same_wavevector_of_this_cell": {"lower grain": 3.0, "upper grain": 2.0}, "change_in_the_resistance_on_every_other_k_point_percent": 0.2}, "LAK": {"specific_resistance_fOhm_m2": 0.966, "conductance_per_fOhm_m2": 0.5457, "perfect_crystal's_ballistic_conductance_per_fOhm_m2": {"lower grain": 1.16, "upper grain": 1.15}, "percent_of_channels_reflected": {"lower grain": 53.0, "upper grain": 52.4}, "percent_that_must_reflect_for_want_of_a_channel_at_the_same_wavevector_of_this_cell": {"lower grain": 3.0, "upper grain": 2.0}, "change_in_the_resistance_on_every_other_k_point_percent": -0.5}}, "its_range_across_methods_as_percent_of_their_mean": 10.4, "resistivity_that_one_such_boundary_across_a_line_every_10_nm_would_add_uOhm_cm": {"r²SCAN": 9.13, "PBEsol": 8.7, "LAK": 9.66}, "resistance_over_that_of_a_wall_that_scatters_every_electron_at_random": {"r²SCAN": 1.1, "PBEsol": 1.1, "LAK": 1.1}, "copper_by_the_same_methods": {"of": "the same boundary", "specific_resistance_fOhm_m2": {"r²SCAN": 0.193, "PBEsol": 0.193, "LAK": 0.199}, "this_one's_over_that": {"r²SCAN": 4.7, "PBEsol": 4.5, "LAK": 4.9}}, "another_form_of_this_boundary": {"about": "In r²SCAN, the next form, as the relaxation's mesh ranked them.", "energy_J_m2": 2.08, "specific_resistance_fOhm_m2": 0.944}, "the_boundary": {"about": "In r²SCAN, against the perfect crystal with as many atoms. An atom is disturbed if its dozen or so nearest neighbours lie, as a root mean square, over 0.27 Å from their places on either side.", "repeat's_area_A2": 123.6, "excess_volume_A3_per_A2": 0.21, "disturbed_atoms_per_nm2": 33.2, "thickness_of_their_layer_A": 6.5, "change_in_pairs_within_3.8_A_per_nm2": {"Mo–Mo": -8.1}, "shortest_distances_A": {"Mo–Mo": {"here": 2.46, "in_the_bulk": 2.73}}, "roomiest_hole's_distance_to_its_atoms_A": {"here": 2.22, "in_the_bulk": 1.76}}, "structure": {"repeat_in_the_plane_A": [[7.7178, 0.0, 0.0], [1.2863, 16.0143, 0.0]], "lower_crystal": {"fills_the_heights_below_A": 0.0, "vectors_A": [[-7.7178, 0.0, 0.0], [-1.2863, -16.0143, 0.0], [-1.2863, 5.0626, 0.1265]], "atoms_A": [["Mo", 5.145, 5.476, -0.063]]}, "atoms_between_A": [["Mo", 3.859, 10.54, 0.03], ["Mo", 2.573, 15.603, 0.184], ["Mo", 7.715, 4.648, 0.356], ["Mo", 6.431, 9.71, 0.418], ["Mo", 5.146, 14.778, 0.551], ["Mo", 2.572, 3.824, 0.737], ["Mo", 1.289, 8.881, 0.809], ["Mo", 7.718, 13.955, 0.921], ["Mo", 5.144, 3.0, 1.117], ["Mo", 3.866, 8.05, 1.207], ["Mo", 2.574, 13.125, 1.29], ["Mo", 7.717, 2.176, 1.486], ["Mo", 6.432, 7.225, 1.607], ["Mo", 5.148, 12.295, 1.666], ["Mo", 2.567, 1.354, 1.849], ["Mo", 1.286, 6.397, 1.993], ["Mo", 7.725, 11.468, 2.043], ["Mo", 5.141, 0.534, 2.215], ["Mo", 3.867, 5.574, 2.392], ["Mo", 2.583, 10.635, 2.431], ["Mo", 1.282, 15.718, 2.583], ["Mo", 6.428, 4.748, 2.778], ["Mo", 5.153, 9.805, 2.829], ["Mo", 3.857, 14.89, 2.951], ["Mo", 1.275, 3.926, 3.155], ["Mo", 7.717, 8.974, 3.203], ["Mo", 6.433, 14.061, 3.307], ["Mo", 3.847, 3.108, 3.524], ["Mo", 2.586, 8.144, 3.596], ["Mo", 1.293, 13.239, 3.678], ["Mo", 6.42, 2.289, 3.915], ["Mo", 3.859, 12.416, 4.04], ["Mo", 5.158, 7.32, 4.043], ["Mo", 1.261, 1.454, 4.277], ["Mo", 6.456, 11.567, 4.405], ["Mo", 7.693, 6.477, 4.41], ["Mo", 3.832, 0.627, 4.61], ["Mo", 1.34, 10.743, 4.789], ["Mo", 2.556, 5.663, 4.789], ["Mo", 7.696, 15.819, 4.973], ["Mo", 3.898, 9.94, 5.213], ["Mo", 5.135, 4.87, 5.234], ["Mo", 2.548, 15.003, 5.347], ["Mo", 7.675, 4.026, 5.619], ["Mo", 6.438, 9.08, 5.634], ["Mo", 5.138, 14.134, 5.686], ["Mo", 1.287, 8.26, 5.878], ["Mo", 2.52, 3.18, 5.926], ["Mo", 7.777, 13.31, 6.017], ["Mo", 5.093, 2.354, 6.29], ["Mo", 3.864, 7.504, 6.443], ["Mo", 2.604, 12.541, 6.453], ["Mo", 7.651, 1.543, 6.737], ["Mo", 5.142, 11.724, 6.748], ["Mo", 2.452, 0.664, 7.042], ["Mo", 7.851, 10.79, 7.082], ["Mo", 6.432, 6.702, 7.102], ["Mo", 1.191, 5.689, 7.209], ["Mo", 6.384, 15.809, 7.273], ["Mo", 3.935, 4.948, 7.537], ["Mo", 2.781, 10.136, 7.628], ["Mo", 1.211, 15.054, 7.766], ["Mo", 3.831, 14.291, 8.111], ["Mo", 6.373, 4.059, 8.126], ["Mo", 5.482, 9.674, 8.225], ["Mo", 6.703, 12.996, 8.371], ["Mo", 1.316, 8.011, 8.404], ["Mo", 1.118, 3.278, 8.526], ["Mo", 3.586, 2.269, 8.59], ["Mo", 4.026, 7.629, 8.984], ["Mo", 1.679, 12.501, 9.0], ["Mo", 6.145, 1.421, 9.086], ["Mo", 2.63, 5.361, 9.588], ["Mo", 8.08, 10.249, 9.589], ["Mo", 4.282, 12.189, 9.659], ["Mo", 5.798, 15.005, 9.668], ["Mo", 0.889, 0.864, 9.688], ["Mo", 6.777, 7.936, 9.873], ["Mo", 5.624, 5.669, 10.109], ["Mo", 3.005, 9.965, 10.314], ["Mo", 8.35, 14.642, 10.384], ["Mo", 4.569, 3.365, 10.562], ["Mo", 6.888, 12.241, 10.848], ["Mo", 3.289, 0.873, 10.891], ["Mo", 1.704, 7.716, 10.901], ["Mo", 0.448, 5.364, 10.924], ["Mo", 3.168, 14.385, 11.14], ["Mo", 5.559, 9.848, 11.204], ["Mo", 7.096, 3.013, 11.221], ["Mo", 1.817, 12.043, 11.654], ["Mo", 4.321, 7.489, 11.666], ["Mo", 5.847, 0.664, 11.738], ["Mo", 3.145, 5.177, 12.085], ["Mo", 1.887, 2.802, 12.099], ["Mo", 5.698, 14.217, 12.151], ["Mo", 8.177, 9.689, 12.151], ["Mo", 6.898, 7.309, 12.525], ["Mo", 4.352, 11.828, 12.535], ["Mo", 0.651, 0.423, 12.553], ["Mo", 5.731, 4.948, 12.844], ["Mo", 8.301, 14.036, 12.991], ["Mo", 3.056, 9.487, 13.014], ["Mo", 4.485, 2.582, 13.151], ["Mo", 1.766, 7.102, 13.425], ["Mo", 6.949, 11.647, 13.458], ["Mo", 3.18, 0.204, 13.461], ["Mo", 0.543, 4.723, 13.656], ["Mo", 3.14, 13.821, 13.865], ["Mo", 5.626, 9.273, 13.888], ["Mo", 7.056, 2.376, 13.984], ["Mo", 4.368, 6.921, 14.302], ["Mo", 1.806, 11.453, 14.347], ["Mo", 7.042, 15.995, 14.356], ["Mo", 3.12, 4.524, 14.597], ["Mo", 5.718, 13.623, 14.785], ["Mo", 8.216, 9.072, 14.788], ["Mo", 1.885, 2.166, 14.851], ["Mo", 6.933, 6.695, 15.153], ["Mo", 1.895, 15.794, 15.232], ["Mo", 4.381, 11.245, 15.234], ["Mo", 5.697, 4.322, 15.456]], "upper_crystal": {"fills_the_heights_above_A": 15.519, "vectors_A": [[7.7178, 0.0, 0.0], [1.2863, 16.0143, 0.0], [-2.5726, 4.546, 0.1265]], "atoms_A": [["Mo", 5.697, 4.322, 15.456]]}}, "notes_on_the_results": {"doubts": ["In PBEsol: a crystal's potential in the slab strays from its bulk's by over 0.15 eV somewhere, so the slab may be too short."]}, "run_times": ["r²SCAN relaxation of the bulk, in our DFT code (1 atoms): 6 s on 16 vCPUs (AMD EPYC).", "search for the boundary's low forms, on the learned potentials NEP89, PET-MAD-XS and PET-MAD, 3 runs: 1,979 to 2,029 s each on 32 vCPUs (AMD EPYC, Intel Xeon).", "r²SCAN relaxation of a form of the boundary, in our DFT code, 5 runs (235 to 243 atoms): 589 to 1,257 s each on 16 vCPUs (AMD EPYC 9755, Intel Xeon, Intel Xeon 6975P-C).", "r²SCAN single points of the grains' perfect crystals, in our DFT code (1 atoms): 23 s on 16 vCPUs (Intel Xeon).", "r²SCAN single point of the bicrystal, in our DFT code, 2 runs (241 atoms): 105 to 115 s each on one H100.", "r²SCAN single points of the grains' perfect crystals, in our DFT code (1 atoms): 18 s on one H100.", "PBEsol relaxation of the bulk, in our DFT code (1 atoms): 7 s on 16 vCPUs (AMD EPYC).", "PBEsol single point of the bicrystal, in our DFT code (241 atoms): 67 s on one H100.", "PBEsol single points of the grains' perfect crystals, in our DFT code (1 atoms): 12 s on one H100.", "RPBE relaxation of the bulk, in our DFT code (1 atoms): 9 s on 16 vCPUs (AMD EPYC).", "RPBE single point of the bicrystal, in our DFT code (241 atoms): 61 s on one H100.", "RPBE single points of the grains' perfect crystals, in our DFT code (1 atoms): 24 s on one H100.", "r²SCAN transmission in our DFT code, 2 runs (359 atoms): 323 to 327 s each on one H100.", "PBEsol transmission in our DFT code (359 atoms): 256 s on one H100.", "LAK transmission in our DFT code (359 atoms): 711 s on one H100."]}